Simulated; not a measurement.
{"formula": "Cu2V2O7", "space_group": "C2/c", "property": "vacancy", "of": {"defect": "O vacancy", "site": ["O", "8f", 0.2261, 0.0955, 0.8633], "charge": 0}, "method": {"name": "r²SCAN supercell, relaxed in a fixed cell", "program": "dft", "known_error": "In 25 pure metals the vacancy's energy was 0.3 eV from the measured one on average and up to 1.1 eV off, and O's in twelve oxides 0.8 eV and up to 1.9; no alloy or metallic compound was checked, and of magnetic compounds only two oxides, whose O vacancies were 0.3 and 0.9 eV too high."}, "notes": ["It is in an antiferromagnetic supercell of 88 atoms that repeats every 10.4 Å.", "In the compound the chemical potential of O is at most its element's, and wherever it is lower, the vacancy costs less by as much.", "Only the neutral defect was calculated, though in a crystal with a gap a charged one may cost less.", "An element's sites are numbered in the order in which the structure lists them.", "The remaining notes are on the crystal's structure and ground state.", "r²SCAN can choose the wrong magnetic order, or give one to a crystal that really has none."], "caution": "The crystal's structure or ground state is in some doubt; see the notes after the results.", "structure": {"cell": {"a": 7.75, "b": 7.951, "c": 10.087, "beta": 109.85}, "sites": [["Cu", "8f", 0.1888, 0.0714, 0.4856], ["V", "8f", 0.2211, 0.2799, 0.7861], ["O", "4e", 0, 0.6304, 0.25], ["O", "8f", 0.1236, 0.0899, 0.1026], ["O", "8f", 0.2261, 0.0955, 0.8633], ["O", "8f", 0.2396, 0.2511, 0.3731]], "relaxed_in": "r²SCAN", "starting_structure": "a measured one from the Crystallography Open Database"}, "values": {"formation_energy_with_its_atom_put_in_its_element_eV": 2.29, "the_same_with_no_atom_moved_eV": 4.27, "element_as": "O₂ molecules", "change_of_net_moment_muB": 2.0}, "ground_state": {"method": "r²SCAN", "program": "dft", "energy_above_hull_meV_per_atom": 0, "magnetic_order": "antiferromagnetic"}, "notes_on_the_results": {"notes": ["Of the sites that DFT relaxed, the cheapest is O3.", "Relaxing moves the nearest atoms: 1 V by 1.00 Å outwards; 1 Cu by 0.39 Å outwards. The distances that shorten by 0.4 Å or more, to under 3.6 Å, are 1 O–V from 3.03 to 1.80 Å, 1 V–V from 4.09 to 3.18 Å, 1 O–V from 3.82 to 3.30 Å, 1 Cu–O from 4.00 to 3.45 Å, 1 Cu–O from 4.19 to 3.47 Å and 1 Cu–O from 4.00 to 3.58 Å. One further Cu atom moves by 0.7 Å.", "The crystal's gap in r²SCAN is 1.36 eV, and the vacancy leaves 2.0 electrons in it, about 0.4 eV above the valence band, and 2.0 electrons in levels about 0.2 eV under the conduction band. Further filled levels lie up to about 0.3 eV above the valence band. In so small a cell, the vacancy's energy can lie 0.5 eV from a lone one's.", "A learned potential (PET-OMat) gave DFT its first guesses, and found no other low minimum by pushing the atoms around this vacancy. Also relaxed: O4, whose vacancy moves to a neighbouring O3 site, 0.06 eV higher; O3 from the undistorted crystal, 1.50 eV higher (its largest move is O's 0.72 Å, its shortest new contact is O–V at 2.31 Å and its highest filled level lies about 1.1 eV above the valence band). Further sites were relaxed only with that potential, which puts O2 and O1 higher, though it can misrank them.", "The remaining notes are on the crystal's structure and ground state.", "Without a U, the gap in r²SCAN of a compound with moments on an open d shell can be several times too narrow."]}, "run_times": {"this_property": ["The learned potential PET-OMat, relaxations of a supercell with a vacancy (87 atoms, 4 defect positions): 3.9 min on 16 vCPUs (Intel Xeon).", "r²SCAN relaxation in a fixed cell, with its SCF unconverged, 2 runs (87 atoms, 9 k-points, spin-polarised): 29 min (3 steps) and 55 min (7 steps) on 16 vCPUs.", "r²SCAN relaxation in a fixed cell, 2 runs (87 atoms, 9 k-points, spin-polarised): 66 min (11 steps) and 83 min (12 steps) on 32 vCPUs (AMD EPYC).", "r²SCAN relaxation in a fixed cell, 4 runs (9 k-points, spin-polarised): from 8.1 min (87 atoms, 4 steps) to 90 min (87 atoms, 33 steps) on 16 vCPUs (AMD EPYC), summing to 2.6 h.", "r²SCAN single point, 9 runs (spin-polarised): from 36 s (22 atoms, 72 k-points) to 12 min (87 atoms, 18 k-points) on 16 vCPUs, summing to 54 min.", "r²SCAN single point (22 atoms, 36 k-points, spin-polarised): 44 s on 4 vCPUs (AMD EPYC).", "r²SCAN single point (87 atoms, 9 k-points, spin-polarised): 29 min on 32 vCPUs (Intel Xeon).", "Together these used 175 vCPU-hours.", "Its runs, timed or not, include those on the perfect crystal, but not any shared ones behind its element's energy."]}}